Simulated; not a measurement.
{"formula": "Sr4Sn4O11", "space_group": "P1", "property": "Seebeck coefficient against doping and temperature", "of": {"carriers": "electrons"}, "method": {"name": "Boltzmann equation at a constant relaxation time, on r²SCAN's bands with spin–orbit coupling", "program": "The DFT code and BoltzTraP2 26.3.1", "known_error": "In our only tests with gaps over 1 eV in r²SCAN, on three oxides and TiCoSb, whose gaps reach 2.2 eV, it fell short of all 14 measured coefficients, typically by a third. Our checks add no k-points between the lines that a note describes, so a value can occasionally be off by several times what they show, above all where many bands cross near an edge, as in a supercell."}, "notes": ["Each mass is that of one parabolic band with as many electrons and the same conductivity or Seebeck coefficient.", "The values without an axis are for grains of all orientations side by side. In so low a symmetry the axes are the conductivity's principal ones, which are found anew at each doping and temperature.", "While one sign of carrier conducts, the coefficient depends on how the relaxation time changes with energy, and not on its length. The second set of values has scattering in proportion to the density of states, which in doped crystals missed measurements by more, nearly always falling short, and sometimes had the wrong sign.", "Doping only moves the Fermi level in the static crystal's bands, which is crude at 10²¹ per cm³. Phonon drag and polarons are left out, and whether the crystal can be so doped or so heated isn't calculated.", "The remaining notes are on the crystal's structure and ground state.", "The gap of an oxide of Zn, Cd, In or tetravalent Sn in r²SCAN is often half the real one."], "values": {"net_doping_per_cm3": [1e+18, 1e+19, 1e+20, 1e+21], "seebeck_coefficient_microvolt_per_K": {"300 K": [-540, -346, -173, -71], "600 K": [-662, -465, -274, -112], "900 K": [-715, -518, -322, -136]}, "seebeck_coefficient_with_scattering_by_density_of_states_microvolt_per_K": {"300 K": [-452, -259, -97, -16], "600 K": [-571, -374, -187, -66], "900 K": [-643, -447, -254, -102]}, "seebeck_coefficient_by_axis_microvolt_per_K": {"best conducting": {"300 K": [-530, -336, -168, -73], "600 K": [-659, -462, -272, -112], "900 K": [-714, -516, -321, -136]}, "second": {"300 K": [-565, -369, -186, -76], "600 K": [-675, -477, -284, -116], "900 K": [-722, -525, -328, -139]}, "third": {"300 K": [-531, -336, -156, -32], "600 K": [-629, -431, -238, -77], "900 K": [-687, -489, -294, -121]}}, "conductivity_over_relaxation_time_1e18_per_ohm_m_s": {"300 K": [0.039, 0.39, 3.7, 25], "600 K": [0.03, 0.3, 2.9, 22], "900 K": [0.024, 0.24, 2.4, 20]}, "conductivity_over_relaxation_time_by_axis_1e18_per_ohm_m_s": {"best conducting": {"300 K": [0.072, 0.71, 6.4, 44], "600 K": [0.053, 0.53, 5.0, 39], "900 K": [0.042, 0.42, 4.1, 34]}, "second": {"300 K": [0.034, 0.34, 3.5, 27], "600 K": [0.03, 0.3, 2.9, 24], "900 K": [0.025, 0.25, 2.5, 21]}, "third": {"300 K": [0.011, 0.11, 1.0, 4.5], "600 K": [0.0071, 0.07, 0.65, 3.7], "900 K": [0.0049, 0.049, 0.46, 3.2]}}, "undoped_seebeck_coefficient_microvolt_per_K": {"900 K": -8}, "undoped_seebeck_coefficient_with_scattering_by_density_of_states_microvolt_per_K": {"900 K": 287}, "undoped_seebeck_coefficient_by_axis_microvolt_per_K": {"best conducting": {"900 K": -8}, "second": {"900 K": 53}, "third": {"900 K": -644}}, "undoped_conductivity_over_relaxation_time_1e18_per_ohm_m_s": {"900 K": 0.001}, "undoped_conductivity_over_relaxation_time_by_axis_1e18_per_ohm_m_s": {"best conducting": {"900 K": 0.0016}, "second": {"900 K": 0.0013}, "third": {"900 K": 0.00012}}, "undoped_carriers_of_each_sign_per_cm3": {"900 K": 2e+16}, "fermi_level_above_the_conduction_band_bottom_eV": {"300 K": [-0.09, -0.03, 0.05, 0.17], "600 K": [-0.26, -0.14, -0.01, 0.15], "900 K": [-0.45, -0.27, -0.09, 0.13]}, "conductivity_mass_in_electron_masses": {"300 K": [0.72, 0.73, 0.77, 1.1], "600 K": [0.94, 0.94, 0.98, 1.3], "900 K": [1.2, 1.2, 1.2, 1.4]}, "seebeck_mass_in_electron_masses": {"300 K": [1.4, 1.5, 1.6, 2.5], "600 K": [1.8, 1.9, 1.9, 2.1], "900 K": [1.9, 1.9, 1.9, 1.8]}, "highest_power_factor_over_relaxation_time_1e10_W_per_m_K2_s": {"300 K": 14, "600 K": 31, "900 K": 39}, "doping_at_that_power_factor_per_cm3": {"300 K": 7e+20, "600 K": 5e+20, "900 K": 6e+20}, "seebeck_coefficient_at_that_power_factor_microvolt_per_K": {"300 K": -86, "600 K": -154, "900 K": -178}, "with_a_coefficient_of_at_least_100_microvolt_per_K": {"highest_power_factor_over_relaxation_time_1e10_W_per_m_K2_s": {"300 K": 13}, "doping_at_that_power_factor_per_cm3": {"300 K": 4e+20}, "seebeck_coefficient_at_that_power_factor_microvolt_per_K": {"300 K": -100}}, "gap_of_these_bands_eV": 1.47}, "structure": {"cell": {"a": 5.747, "b": 5.7, "c": 8.214, "alpha": 89.32, "beta": 90.28, "gamma": 88.17}, "sites": [["Sr", "1a", 0, 0, 0], ["Sr", "1a", 0.005, 0.0402, 0.4917], ["Sr", "1a", 0.5056, 0.5621, 0.4919], ["Sr", "1a", 0.5125, 0.5194, 0.0011], ["Sn", "1a", 0.0113, 0.5227, 0.246], ["Sn", "1a", -0.0056, 0.5351, 0.747], ["Sn", "1a", 0.491, 0.0545, 0.7406], ["Sn", "1a", 0.5094, 0.0286, 0.2449], ["O", "1a", 0.0768, 0.531, -0.0051], ["O", "1a", 0.2262, 0.8054, 0.2761], ["O", "1a", 0.2371, 0.7741, 0.7084], ["O", "1a", 0.2952, 0.3114, 0.2906], ["O", "1a", 0.4427, 0.0465, 0.0028], ["O", "1a", 0.5812, -0.0035, 0.4863], ["O", "1a", 0.7291, 0.7407, 0.2074], ["O", "1a", 0.7179, 0.758, 0.7822], ["O", "1a", 0.8205, 0.2385, 0.7722], ["O", "1a", 0.7966, 0.2431, 0.2139], ["O", "1a", 0.9478, 0.5096, 0.4964]], "relaxed_in": "r²SCAN", "starting_structure": "a calculated one from the Open Quantum Materials Database"}, "ground_state": {"method": "r²SCAN", "program": "dft", "energy_above_hull_meV_per_atom": 76, "magnetic_order": "none"}, "notes_on_the_results": {"notes": ["The bands have a gap of 1.47 eV, against a gap of 1.47 eV without spin–orbit coupling.", "Within 0.3 eV of their bottom, the conduction bands have minima at the zone-boundary point k = (0.5, 0, 0) (one valley), at the zone-boundary point k = (0, 0.5, 0) (one valley, 0.03 eV higher), at the zone-boundary point k = (0.5, 0.5, 0) (one valley, in one spin–orbit branch, 0.16 eV higher) and at a point near k = (0.01, −0.01, 0.19) (2 valleys, in one spin–orbit branch, 0.30 eV higher). Here k is in the reciprocal axes of the conventional cell. Valleys with a barrier of under 15 meV between them count as one. Where the coupling parts the spins, a valley that is named for a point may lie beside it. Where two bands cross, the interpolation can make the crossing look like a valley.", "The sums count the calculated bands' states within 1.2 eV of the band edges, with BoltzTraP2's limit on the Fermi function's argument (fd._FD_XMAX) set to 60. For the second set, our script finds the mean squared velocity at each energy in bins of 0.005 meV, on up to eight randomly shifted k-meshes.", "BoltzTraP2 interpolated the bands from 1,264 k-points that symmetry leaves distinct, and misses further points near the edges by about 1 meV. The crystal's lattice planes lie up to 8.2 Å apart, so each k-point near a band edge was put on a line of 12 across the zone, at right angles to those planes. As a check, the sums were repeated with lines of half as many, and with a Fourier series that is smoother from one line to the next, each time with other random shifts. That changes the given tables of Seebeck coefficients and conductivities by 2% or less, with a coefficient's size taken as at least 86 μV/K and at most 500.", "The undoped values hang on the gap, and the coefficient above all on the assumption that electrons and holes have the same relaxation time. At 900 K the two sets disagree even in its sign, so the bands alone don't settle it. At 900 K they hold only for a perfect crystal, since a real one's defects can outnumber so few carriers. At 300 and 600 K so few carriers cross the gap that they aren't given.", "The highest power factor is sought among the dopings of 10¹⁷ to 10²¹ per cm³ that give the coefficient the carriers' own sign, and leave the Fermi level within 0.5 eV of the gap. At 300 K its coefficient is under 100 μV/K in size, so the carriers' own conduction of heat would leave a poor thermoelectric."]}, "run_times": {"this_property": ["r²SCAN+SOC single point with band energies, 5 runs (19 atoms, 36 k-points): from 57 s (bands at 76 k-points) to 1.9 min (bands at 152 k-points) on 16 vCPUs (AMD EPYC), summing to 7.3 min.", "r²SCAN+SOC single point with band energies, 3 runs (19 atoms, 36 k-points): from 2.8 min (bands at 221 k-points) to 4.1 min (bands at 220 k-points) on 16 vCPUs (Intel Xeon), summing to 10 min.", "BoltzTraP2, band interpolation and Boltzmann transport, 3 runs (19 atoms, 6 bands): from 24 s to 26 s (both of those: 1,264 irreducible k-points) on 4 vCPUs (AMD EPYC), summing to 74 s.", "BoltzTraP2, band interpolation and search for valleys (19 atoms, 6 bands, 608 irreducible k-points): 5 s on 4 vCPUs (AMD EPYC).", "Together these used 4.7 vCPU-hours."]}}